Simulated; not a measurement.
{"formula": "GaP", "space_group": "F-43m", "property": "point defect", "of": {"defect": "Dy on Ga's site"}, "method": {"name": "HSE06 supercell at one k-point, with the atoms relaxed from where r²SCAN left them after a search in PBEsol, and corrected for its size, with the 4f electrons of Dy held in the core, as many as Dy³⁺ has", "program": "VASP 6.6.1, with our DFT code for the band gap and the permittivities, and pydefect 0.10.1 for the correction", "known_error": "This sort of defect wasn't checked systematically, but donors' levels deeper than 0.1 eV were 0.3 eV from measured ones on average, and anion vacancies' 0.5 eV; any level at which the 4f shell of Dy gains or loses an electron is missing, and so is any charge that needs one; those tests had no relaxation in the hybrid."}, "notes": ["The 4f electrons of Dy are held in the core, so any band edge, level or trapping that they would bring is left out.", "An electron that might trap itself beside it wasn't sought. Only the nearest neighbours are listed, so longer bonds may be left out.", "The remaining notes are on the crystal's structure and ground state.", "The gap in r²SCAN is typically 20 to 30% too narrow, by our tests."], "caution": "Some of these results are doubtful; see the notes after them.", "values": {"host_band_gap_eV": 2.27, "stable_charges": null, "transition_levels": [{"charges": "+1/0", "above_valence_band_eV": null, "below_conduction_band_eV": null}]}, "structure": {"cell": {"a": 5.452}, "sites": [["Ga", "4a", 0, 0, 0], ["P", "4c", 0.25, 0.25, 0.25]], "relaxed_in": "r²SCAN", "starting_structure": "a measured one from the Crystallography Open Database"}, "ground_state": {"method": "r²SCAN", "program": "our DFT code", "energy_above_hull_meV_per_atom": 0, "magnetic_order": "none"}, "notes_on_the_results": {"notes": ["Charges from +2 to −2 were calculated, in a supercell of 54 atoms whose images lie 11.6 Å apart. There, at one mean-value k-point, away from Γ, VASP relaxed 16 defect structures with PBEsol, and then, with r²SCAN, the best at each charge that the defect held. A relaxation stops, often at its first step in the second functional, once it is predicted to gain under 4 meV more in the first or 8 meV in the second, and that gain is counted. One that runs out of steps may have up to 50 meV left. The size correction (after Kumagai and Oba) uses a static permittivity of 11.4.", "VASP then relaxed the perfect cell and five of the defect's structures in HSE06, on the same lattice. The perfect cell's atoms hardly moved. The valence-band top is the perfect cell's highest level, moved by r²SCAN's step from its k-point to the true top, and the gap of 2.3 eV is HSE06's by our DFT code.", "A carrier is widely spread in the hybrid. In so small a cell its exchange with itself and the size correction then make its level too deep, so that isn't settled.", "With r²SCAN, VASP also ran the states that are stable or nearly so in a larger supercell, of 128 atoms whose images lie 15.4 Å apart, but at a charge of +1, a carrier that was held in the first cell didn't stay localised there. So they all keep the first cell's energies, of which that state's is less sure than usual.", "As the Fermi level rises through the gap, the defect's charge seems to go from +1 to 0. (+1/0) isn't settled, and came out 0.01 eV above the valence-band top and 2.26 eV below the conduction-band bottom. No negative state was found to be stable in the gap.", "Counting from the valence-band top, the study from r²SCAN's energies, in the same gap, has (+1/0) at 0.04 eV. That study's energy at a charge of +1 isn't plain r²SCAN's, whose self-interaction tends to spread a carrier. The trapped hole's energy is taken from its orbital, as calculated in the same structure without that carrier. Not all of that study's levels are settled.", "At a charge of 0, it has 4 P at 2.58 to 2.64 Å, where Ga had 4 P at 2.36 Å. At a charge of +1, with one unpaired electron and 70% of the atoms' spin on one Dy and three P, it has 4 P at 2.61 to 2.69 Å, where Ga had 4 P at 2.36 Å, and lies 0.6 Å off the site.", "The defect's own relaxation in HSE06 gained 0.01 eV at +1, 0.02 eV at 0 and 0.02 eV at −2. At a charge of +1 a carrier has a wide orbital, which in so small a cell gains up to 0.12 eV too much by exchange with itself, so it may be bound that much less.", "These further numbers aren't settled. A state at a charge of +2 isn't counted, since a carrier is held only weakly or loosely, and a distortion that wasn't calculated might trap it. If it is counted, then by HSE06's own states, at +2, +1, 0 and −2, the uncounted state at a charge of +2 misses being stable by 0.13 eV. The energy of so spread a hole depends on the cell. At its one k-point, the perfect crystal's highest filled level lies 0.12 eV below the valence-band top, and the hole gains up to 0.12 eV by exchange with itself."]}, "run_times": {"this_property": ["Our DFT code, r²SCAN single point (2 atoms, 6×6×6 k-mesh): 5 s on 4 vCPUs (Intel Xeon).", "Our DFT code, HSE06 single point with band energies (2 atoms, 6×6×6 k-mesh, bands at 2 k-points): 8 s on 16 vCPUs (AMD EPYC).", "Our DFT code, r²SCAN single point with band energies (2 atoms, 432 k-points, bands at 4 k-points): 2 s on 4 vCPUs (AMD EPYC 9R45).", "Our DFT code, r²SCAN DFPT Γ-point phonons, permittivity and Born charges with their ground state (2 atoms, 7×7×7 k-mesh, 12×12×12 k-mesh for the density and further k-points of its own for the field's response): 9 s on 4 vCPUs (Intel Xeon 6975P-C).", "pydefect, finite-size charge corrections, 27 runs: 1 to 4 s each on 4 vCPUs (AMD EPYC), summing to 61 s.", "Its runs, timed or not, include those on the perfect crystal, and the semilocal search for the defect's structures."]}}